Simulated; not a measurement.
{"formula": "Y2Si3", "space_group": "Imm2", "property": "plasma frequency and Fermi velocity", "method": {"name": "r²SCAN", "program": "The DFT code and BoltzTraP2 26.3.1", "known_error": "In our tests on 28 metals, its plasma frequencies missed the measured ones by 13% in the median and were mostly too high, most of all in the magnets Fe and FeSn, at 1.7 and 2.6 times the measured."}, "notes": ["BoltzTraP2 interpolated the bands from 870 irreducible k-points. The sums over the Fermi surface are at 300 K, without spin–orbit coupling. The plasma frequency is Drude's, unscreened. All electrons are taken to have one mean free path λ, which isn't calculated. Correlations that make electrons heavier are left out."], "caution": "The crystal's structure or ground state is in some doubt; see the notes after the results.", "structure": {"cell": {"a": 3.86, "b": 4.04, "c": 13.783}, "sites": [["Y", "2a", 0, 0, 0], ["Y", "2b", 0, 0.5, 0.2545], ["Si", "2a", 0, 0, 0.4256], ["Si", "2a", 0, 0, 0.5935], ["Si", "2b", 0, 0.5, 0.8264]], "relaxed_in": "r²SCAN", "starting_structure": "a calculated one from the Alexandria database"}, "values": {"plasma_frequency_eV": 2.48, "rms_fermi_velocity_1e5_m_per_s": 4.47, "resistivity_times_mean_free_path_1e-16_ohm_m2": 38.1, "lowest_plasma_frequency_eV": 1.88, "highest_plasma_frequency_eV": 2.91, "resistivity_times_mean_free_path_along_best_axis_1e-16_ohm_m2": 28.3, "resistivity_times_mean_free_path_along_worst_axis_1e-16_ohm_m2": 64.3}, "ground_state": {"method": "r²SCAN", "program": "dft", "energy_above_hull_meV_per_atom": 88, "magnetic_order": "none"}, "notes_on_the_results": {"notes": ["The plasma frequency is 2.91 eV along b, 2.55 along a and 1.88 along c, with a root mean square of 2.48. On their own k-mesh, these sums have 0.25 states per eV and atom at the Fermi level.", "The resistivity times λ is 28.3 × 10⁻¹⁶ Ω m² along b, 36.1 along a and 64.3 along c, with a harmonic mean of 38.1.", "The remaining notes are on the crystal's structure and ground state.", "Another structure of this formula, one built by analogy with a form of Tb₂Si₃, in space group Cmcm, lies 44 meV per atom below the crystal."]}, "run_times": {"this_property": ["r²SCAN single point with band energies, 4 runs (5 atoms, 392 k-points): from 14 s (bands at 130 k-points) to 25 s (bands at 320 k-points) on 4 vCPUs (AMD EPYC), summing to 83 s.", "r²SCAN single point with band energies (5 atoms, 392 k-points, bands at 870 k-points): 11 s on 16 vCPUs (AMD EPYC).", "BoltzTraP2, band interpolation and Boltzmann transport, 3 runs (5 atoms, 3 bands): from 3 s (130 irreducible k-points) to 6 s (870 irreducible k-points) on 4 vCPUs (AMD EPYC), summing to 12 s.", "Together these used 9.3 vCPU-minutes."]}}